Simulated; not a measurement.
{"formula": "Mg6Pd2Ga", "space_group": "Immm", "property": "orbital make-up of the electronic states", "method": {"name": "r²SCAN, with Löwdin's projections of the states", "program": "our DFT code", "known_error": "In our tests on 61 crystals, our DFT code and VASP agreed within 0.05 eV on a centre and 1 point on a share nine times in ten, but another choice of orbitals often changes a share by 10 to 60% of itself, and typically moves a centre by 0.1 eV, or by 0.3 for an early metal's d and 0.7 for a metal's p."}, "notes": ["Our DFT code projects the states on free atoms' orbitals, made orthogonal by Löwdin's method, and our own script averages over energy, so counts and shares are approximate.", "A shell's centre is the mean energy of the middle 80% of its filled states, over all its element's atoms, and its marks are the means around their 10% and 90% points. Its count includes its share of the bonds, so a formally empty shell has one too.", "Energies are from the Fermi level, and states are counted down to −12 eV, or −17 for Ga 4s and Ga 4p. A shell may have gaps between its marks, so its centre is a mean and needn't be a level. Weight in a distant band can pull a mark far out, and the centre too.", "Densities of states are of both spins, and are converged to about 5%, except beside narrow peaks and in dips. Those at the Fermi level are averaged over about 0.1 eV, so beside a steep edge they take in its tail."], "caution": "Some of these results are doubtful; see the notes after them.", "values": {"filled_shells": {"Pd 4d": {"electrons_per_atom": 9.7, "centre_eV": -3.48, "lower_mark_eV": -4.3, "upper_mark_eV": -2.4}, "Ga 4s": {"electrons_per_atom": 1.6, "centre_eV": -6.43, "lower_mark_eV": -8.0, "upper_mark_eV": -2.3}, "Ga 4p": {"electrons_per_atom": 3.5, "centre_eV": -2.61, "lower_mark_eV": -5.1, "upper_mark_eV": -0.5}}, "states_at_the_fermi_level_per_eV_per_atom": 0.34, "mean_states_per_eV_per_atom_in_ranges_from_the_fermi_level": {"−1.5 to 0 eV": 0.37, "−0.3 to 0 eV": 0.37, "0 to 0.3 eV": 0.33, "0 to 1.5 eV": 0.33}, "shares_at_the_fermi_level_percent": {"Ga 4p": 16, "Pd 4d": 7, "Ga 4s": 2, "the rest": 75}, "states_at_the_fermi_level_per_eV_per_atom_of_its_element": {"Pd 4d": 0.11, "Ga 4s": 0.05, "Ga 4p": 0.49}}, "structure": {"cell": {"a": 8.319, "b": 8.706, "c": 9.599}, "sites": [["Mg", "8l", 0, 0.1998, 0.1592], ["Mg", "8m", 0.3049, 0, 0.2492], ["Mg", "8n", 0.3156, 0.2933, 0], ["Pd", "4e", 0.1813, 0, 0], ["Pd", "4i", 0, 0, 0.3575], ["Ga", "2b", 0, 0.5, 0.5], ["Ga", "2d", 0.5, 0, 0.5]], "relaxed_in": "r²SCAN", "starting_structure": "a calculated one from the Alexandria database"}, "ground_state": {"method": "r²SCAN", "program": "our DFT code", "energy_above_hull_meV_per_atom": 39, "magnetic_order": "none"}, "notes_on_the_results": {"notes": ["Within 1.5 eV of the Fermi level the density of states, per eV and atom and averaged over about 0.1 eV, is highest (0.42) at −0.30 eV. Within 1.5 eV of the Fermi level it is lowest (0.27) at +0.95 eV.", "The rest of the states lies in shells that aren't named, such as most elements' outer s, or in no orbital, as between the atoms. At the Fermi level it is so large that the named shells are a poor description. Most metals' empty p shells aren't projected on, so their neighbours' counts and shares take in part of that weight."]}, "run_times": {"this_property": ["Our DFT code, r²SCAN single point with density of states (18 atoms, 6×6×6 k-mesh, 11×11×11 k-mesh for the density of states): 59 s on 16 vCPUs (AMD EPYC)."]}}